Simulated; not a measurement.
{"formula": "Ni3(PO4)2", "space_group": "P2_1/c", "property": "a calculation that gave no result", "of": {"calculation": "magnetocrystalline anisotropy", "settings": {"functional": "r2SCAN", "self-consistent": false}}, "method": {"name": "magnetocrystalline anisotropy, for the crystal as relaxed in r²SCAN+U (U = 2.4 eV on Ni)", "program": "dft"}, "notes": ["The remaining notes are on the crystal's structure and ground state.", "In our tests on oxides of divalent Mn or Ni, the gap in r²SCAN with a U was mostly too narrow, by up to 1.8 eV.", "r²SCAN+U can choose the wrong magnetic order, or give one to a crystal that really has none."], "caution": "The crystal's structure or ground state is in some doubt; see the notes after the results.", "structure": {"cell": {"a": 5.833, "b": 4.705, "c": 10.119, "beta": 91.08}, "sites": [["Ni", "2a", 0, 0, 0], ["Ni", "4e", 0.2576, 0.0134, 0.7261], ["P", "4e", 0.249, 0.578, 0.9052], ["O", "4e", 0.0341, 0.7345, 0.838], ["O", "4e", 0.2325, 0.2452, 0.3986], ["O", "4e", 0.2437, 0.6921, 0.0478], ["O", "4e", 0.4488, 0.7003, 0.827]], "relaxed_in": "r²SCAN+U (U = 2.4 eV on Ni)", "starting_structure": "a measured one from the Crystallography Open Database"}, "ground_state": {"method": "r²SCAN+U", "program": "dft", "energy_above_hull_meV_per_atom": 0, "magnetic_order": "ferrimagnetic", "kind_of_order_is_decided_in_this_method": false}, "notes_on_the_results": {"notes": ["The anisotropy is not settled, since the spins' response to spin–orbit coupling comes out unstable. An unstable response may be the method's fault, or the calculated collinear order may be no minimum.", "The remaining notes are on the crystal's structure and ground state.", "The magnetic order is undecided, since the lowest states are too close to rank with confidence.", "The gap depends on the order: in r²SCAN+U and on the same k-points, another state, with opposed spins and no net moment, has a gap that is 0.06 eV wider."]}, "run_times": {"this_calculation": ["r²SCAN single point with force-theorem magnetic anisotropy, stopped by an error, 3 runs (26 atoms, 32 k-points, spin-polarised): 50 s to 1.7 min each on 16 vCPUs (AMD EPYC), summing to 3.4 min."]}}